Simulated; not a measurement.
{"title": "Selective deposition: a molecule's loss from a full layer of Si(nBu)(OH)₃ [butyltrihydroxysilane] on bare Ru(0001), by H₂ [hydrogen]", "notation": "A star marks what is bound to the surface. Where an atom or a bond is called the face's, it may be the layer's.", "scope": "Only a few sorts of loss were searched, and “the by-product” is whatever leaves the layer. The co-reactant has to react within the layer. Any that splits elsewhere on the metal and diffuses in is left out. No other isomer of what leaves was searched.", "series": [{"series": "Selective deposition: a molecule's loss from a layer of Si(nBu)(OH)₃ [butyltrihydroxysilane] on each surface, by H₂ [hydrogen]", "what_changes": "the surface"}, {"series": "Selective deposition: a molecule's loss from a layer of each inhibitor on bare Ru(0001), by H₂ [hydrogen]", "what_changes": "the inhibitor"}, {"series": "Selective deposition: a molecule's loss from a layer of Si(nBu)(OH)₃ [butyltrihydroxysilane] on bare Ru(0001), by each co-reactant", "what_changes": "the co-reactant"}], "method": {"slab": "The slab was cut from the bulk crystal, with 4 atomic layers. The lowest 2 are held at the bulk's places. Its pattern was then repeated in a wider cell. It carries a layer of SiC₄H₁₁O₃ from Si(nBu)(OH)₃, held by O–Ru bonds (Si(nBu)(OH)₃ → SiC₄H₁₁O₃* + ½ H₂), with 8 in the cell, or 5.1 per nm². Learned potentials proposed that packing, and it's full by our own criterion. For each sort of loss up to three molecules were tried, from the half that the potential finds better held (or the nearest pairs, for a disulfide), and the easiest is given. A weaker one may go sooner, and the last ones later. For this record DFT relaxed all but the 50 held atoms of the slab's 252 (Ru₁₀₀Si₈C₃₂H₈₈O₂₄), in a periodic cell of 13.49 by 13.49 Å at 120° (1.57 nm²) that is 32.5 Å high.", "dft": "Plane-wave PAW DFT, with a cutoff of 540 eV (around which the plane waves fade out), a 2×2 mesh of k-points shifted from Γ by 0.5 and 0.5 of a step, Gaussian smearing of 0.2 eV and a dipole correction. Each gas is one molecule in a box, at the same cutoff. Structures were converged on r²SCAN+rVV10's own forces, to 0.03 eV/Å unless a doubt says otherwise, by our optimiser, in which a learned potential only chooses the next point. Each energy is then a single point with a search for lower electronic states, magnetic ones included. The values in optB88-vdW, rev-vdW-DF2 and RPBE are such single points on r²SCAN+rVV10's structures, and not those methods' own minima or saddles. RPBE has no dispersion term, so can put a state that dispersion binds, as it does a large adsorbed molecule, far too high.", "search_for_poses": "The bound state is the lowest unreacted one that the searches for reactions met, so only places near the reacting sites were tried.", "search_for_reactions": "The sorts of reaction were chosen by rule, from the molecule's groups and the face's sites. Each was searched with the potential PET-MAD (PET-MAD-S 1.6, learned from r²SCAN without spin), with D3(BJ) added, from many docked starts at a few sites of each kind, by climbing from half-made bonds and by driving them. DFT followed the likeliest paths of the likeliest sorts, going by their tops and by how firmly their products are held. A product is its own path's, and a lower one may lie at another site. A saddle has a negative curvature in DFT, and was followed down on both sides. No barrier was searched for between the gas, the bound state and a path's own start. A lower path, or another reaction altogether, may exist.", "warnings": "The optimiser's points go through the program's interface for dynamics, which can warn of a trajectory's energy whenever the search jumps to an unrelated structure. A real change of electronic state at a given structure shows against its single point, and is then listed as a doubt.", "states": "All of these are r²SCAN+rVV10's, unless a key names another method. An atom's number is its place in the cell, and a bonded neighbour is any atom within about 1.3 times the sum of the covalent radii, which at a saddle can be a mere contact. Energies count from the surface before the step, with any arriving gas far away. An imaginary wavenumber is from DFT's curvature along a direction that the optimiser's model gave, so its size is a lower limit. Where a molecule has no bound empty level, its LUMO is a state of its box. A d band's centre is taken from 10 eV below the Fermi level to 5 eV above. The dipole is the whole cell's, and is positive where its positive end is on top. Lists of vibrations hold the other atoms still, and so can give a smaller imaginary one. Positions are those of the molecule and the atoms that hold it, with the vacuum along +z."}, "known_errors": ["This method's transition states missed our check against measurements: r²SCAN+rVV10 put 18 of 19, mostly of small molecules on silicon and metals, lower against the gas than experiments do, and was off by 0.38 eV on average (76% of their mean size, or 3.7 decades in a rate at 250 °C), and rev-vdW-DF2 by 0.30 eV (59%). A second check judged r²SCAN+rVV10's mean errors by pass marks that we fixed beforehand. Its measurements are mostly of small molecules, and its desorptions mostly of weakly bound ones, near 200 K. The 55 free-energy barriers to desorption from metals were 22% off, mostly too high, which passes, but is no better than guessing one value for all (rev-vdW-DF2 was 30% off, mostly too low, and misses). Without Au and Ag r²SCAN+rVV10's error is 32%, which would miss. The 31 on bare oxides and graphite were 18% off, which passes (rev-vdW-DF2 was 29% off, and misses). The 20 prefactors of desorption were 1.5 decades off, mostly too high, which only just passes, but is no better than guessing one value for all. The 16 free-energy barriers to a first reaction on metals were 26% off, mostly too low, which misses (rev-vdW-DF2 was 26% off, mostly too low, and misses). The 14 free-energy barriers to a layer's decomposition on metals were 51% off, mostly too high, which misses, and is no better than guessing one value for all (rev-vdW-DF2 was 50% off, and misses). The worst was four times too high, in a perfect layer that left its fragments no free site, and 3 more layers gave no value. The 10 chances that a precursor reacts at a collision were 4.2 decades off, too high in 8, which misses, and is no better than guessing one value for all (rev-vdW-DF2 was 4.0 decades off, too high in 8, and misses). About half of those references are our estimates from the dose that saturates a face, whereas the calculation is for its best site. The 12 chances that H₂ or CH₄ reacts at a collision with a metal were 1.6 decades off, too high in 12, which passes (rev-vdW-DF2 was 1.0 decades off, too high in 10, and passes). The 43 full layers' densities were 27% off, which misses. On metals the outcome was right for 42 of 43 molecules that react on heating, and 18 of 27 that leave whole, which misses. Another 5 of its slowest cases hadn't ended. No rate was checked for a precursor of Mo, Ru or Hf, on a native oxide, or for any precursor on a layer.", "Outside the rates, energies are electronic ones, extrapolated to no smearing, with no zero-point, thermal or entropy terms and no spin–orbit coupling. They hold for this slab and coverage, and the slab's size wasn't varied for this case.", "The layer is one small, perfect patch, and its neighbours' rearranging adds noise to every energy. A molecule beside a gap, a step or an earlier loss may go much sooner. One that has made further bonds to the face or to its neighbours, which this layer leaves out, may go much later.", "These are calculated steps on ideal slabs, and no forecast of whether or where a film grows, even where the methods agree. A rule that we built on such steps called 22 of 50 published cases of selective deposition rightly (44%), where always saying “no selectivity” gets 25."], "doubts": ["Some of these results are doubtful; see the notes after them."], "binding": {"value": {"quantity": "adsorption energy, which is negative where it binds. With its sign turned it's the barrier to desorption, if none lies in the way of adsorption"}, "held_by": "2 bonds between its H and the face's Ru", "shortest_distances_Å": {"its H to the face's Ru": 1.72}, "its_most_stretched_bond": "H–H, by 19%", "states": {"the surface alone": {"bonded_neighbours_Å": {"Ru84": "9 Ru at 2.53 to 2.72"}, "bader_charges_e": {"Ru84": -0.01}, "work_function_eV": 3.32, "d_band_centres_from_the_fermi_level_eV": {"Ru84": -1.78}, "dipole_e_Å": 1.52}, "the free molecule": {"bonded_neighbours_Å": {"H253": "H254 0.74", "H254": "H253 0.74"}, "bader_charges_e": {"H253": 0.0, "H254": 0.0}, "homo_lumo_gap_eV": {"r²SCAN+rVV10": 10.91}}, "the bound molecule": {"bonded_neighbours_Å": {"Ru84": "H254 1.72, H253 1.73, 9 Ru at 2.56 to 2.73", "H253": "H254 0.88, Ru84 1.73", "H254": "H253 0.88, Ru84 1.72"}, "bader_charges_e": {"Ru84": 0.01, "H253": -0.04, "H254": 0.01, "sum over the atoms from the gas": -0.03}, "work_function_eV": 3.33, "dipole_e_Å": 1.5}}, "vibrations": {"method": "r²SCAN+rVV10, harmonic, with imaginary wavenumbers written as negative", "moving_atoms": "H3O", "zero_point_energy_less_the_reactants_eV": 0.15, "wavenumbers_per_cm": [2626, 2344, 1762, 1369, 993, 926, 732, 585, 468, 393, 342, 258]}, "positions_Å": "Ru84 2.68 3.14 12.30; H253 3.04 3.33 13.98; H254 2.33 2.81 13.95"}, "reactions": [{"sort": "the group's replacement by the co-reactant", "equation": "C₄H₁₁O₃Si* + H₂ → Si(nBu)(OH)₃ + H*", "reacting_bonds": {"where_the_path's_search_began": "at a Ru atom bonded to nine Ru, for the third molecule that was tried", "bonds_to_form": ["H254–O173"], "bonds_to_break": ["H253–H254"], "pairs_that_the_search_drew_together": ["H253–Ru84"], "bonds_free_to_break_or_stay": ["O172–Ru83", "O173–Ru79", "O175–Ru78"]}, "outcome": "One saddle was found on the path.", "doubts": ["Some of these results are doubtful; see the notes after them."], "values": [{"quantity": "barrier, from the bound molecule to the highest saddle"}, {"quantity": "energy of the highest saddle, from the reactants apart", "eV": {"optB88-vdW": 0.64, "rev-vdW-DF2": 0.55, "RPBE": 0.99}}, {"quantity": "reaction energy with all the products on the surface, from the reactants apart", "eV": {"r²SCAN+rVV10": 0.09, "optB88-vdW": 0.34, "rev-vdW-DF2": 0.29, "RPBE": 0.65}, "agreement": "The slab's 3 methods with dispersion agree on the sign, and span 0.25 eV, about a value near zero. RPBE, without dispersion, has the same sign as r²SCAN+rVV10."}, {"quantity": "reaction energy with the by-product in the gas, from the reactants apart", "eV": {"r²SCAN+rVV10": 1.91, "optB88-vdW": 1.82, "rev-vdW-DF2": 1.48, "RPBE": -1.86}, "agreement": "The slab's 3 methods with dispersion agree on the sign, and span 0.43 eV, or 23% of r²SCAN+rVV10's value. RPBE, without dispersion, has the opposite sign to r²SCAN+rVV10."}, {"quantity": "desorption energy of the by-product, which includes the surface's relaxation afterwards, with no barrier searched for"}], "states": [{"state": "the path's start", "is": "a minimum", "energy_eV": -0.3, "lengths_Å": {"H254–O173": 2.68, "H253–H254": 0.88, "H253–Ru84": 1.73, "O172–Ru83": 2.17, "O173–Ru79": 2.13, "O175–Ru78": 2.25}, "bonded_neighbours_Å": {"Ru78": "O175 2.25, 9 Ru at 2.56 to 2.72", "Ru79": "O173 2.13, 9 Ru at 2.56 to 2.73", "Ru83": "O172 2.17, 9 Ru at 2.55 to 2.73", "Ru84": "H254 1.72, H253 1.73, 9 Ru at 2.56 to 2.73", "O172": "H157 1.05, Si158 1.65, Ru83 2.17", "O173": "Si158 1.60, Ru79 2.13", "O175": "H176 0.98, Si158 1.67, Ru78 2.25", "H253": "H254 0.88, Ru84 1.73", "H254": "H253 0.88, Ru84 1.72"}, "bader_charges_e": {"Ru78": 0.15, "Ru79": 0.22, "Ru83": 0.17, "Ru84": 0.01, "O172": -1.48, "O173": -1.47, "O175": -1.43, "H253": -0.04, "H254": 0.01, "sum over the atoms from the gas": -0.03}, "work_function_eV": 3.33, "dipole_e_Å": 1.5, "other_bonds_since_the_reactants": "Ru84–H254 formed"}, {"state": "the saddle", "is": "a saddle", "lengths_Å": {"H254–O173": 1.25, "H253–H254": 1.08, "H253–Ru84": 1.7, "O172–Ru83": 2.17, "O173–Ru79": 2.22, "O175–Ru78": 2.25}, "angles_deg": {"H253–H254–O173": 165, "Ru79–O173–H254": 79}, "imaginary_wavenumber_per_cm": 1093, "bonded_neighbours_Å": {"Ru78": "O175 2.25, 9 Ru at 2.56 to 2.72", "Ru79": "O173 2.22, 9 Ru at 2.55 to 2.73", "Ru83": "O172 2.17, 9 Ru at 2.55 to 2.72", "Ru84": "H253 1.70, 9 Ru at 2.58 to 2.72", "O172": "H157 1.12, Si158 1.62, Ru83 2.17", "O173": "H254 1.25, Si158 1.64, Ru79 2.22", "O175": "H176 0.98, Si158 1.66, Ru78 2.25", "H253": "Ru84 1.70", "H254": "O173 1.25"}, "bader_charges_e": {"Ru78": 0.14, "Ru79": 0.15, "Ru83": 0.17, "Ru84": 0.04, "O172": -1.48, "O173": -1.42, "O175": -1.44, "H253": -0.32, "H254": 0.42}, "work_function_eV": 3.24, "dipole_e_Å": 1.58}, {"state": "the path's end", "is": "a minimum", "energy_eV": 0.09, "lengths_Å": {"H254–O173": 0.98, "H253–H254": 2.19, "H253–Ru84": 1.65, "O172–Ru83": 2.15, "O173–Ru79": 2.23, "O175–Ru78": 2.26}, "bonded_neighbours_Å": {"Ru78": "O175 2.26, 9 Ru at 2.56 to 2.72", "Ru79": "O173 2.23, 9 Ru at 2.56 to 2.72", "Ru83": "O172 2.15, 9 Ru at 2.56 to 2.74", "Ru84": "H253 1.65, 9 Ru at 2.55 to 2.71", "O172": "Si158 1.60, Ru83 2.15", "O173": "H254 0.98, Si158 1.65, Ru79 2.23", "O175": "H176 0.98, Si158 1.66, Ru78 2.26", "H253": "Ru84 1.65", "H254": "O173 0.98"}, "bader_charges_e": {"Ru78": 0.14, "Ru79": 0.14, "Ru83": 0.18, "Ru84": 0.06, "O172": -1.49, "O173": -1.44, "O175": -1.43, "H253": -0.29, "H254": 0.65}, "work_function_eV": 3.14, "dipole_e_Å": 1.66, "other_bonds_since_the_reactants": "O156–H157 formed, and H157–O172 parted"}, {"state": "the surface after the step", "is": "a minimum", "lengths_Å": {"H253–Ru84": 1.84}, "bonded_neighbours_Å": {"Ru78": "9 Ru at 2.52 to 2.73", "Ru79": "9 Ru at 2.53 to 2.71", "Ru83": "9 Ru at 2.56 to 2.69", "Ru84": "H253 1.84, 9 Ru at 2.56 to 2.74", "H253": "Ru84 1.84, Ru88 1.92"}, "bader_charges_e": {"Ru78": 0.01, "Ru79": -0.01, "Ru83": 0.06, "Ru84": 0.02, "H253": -0.32}, "work_function_eV": 3.45, "dipole_e_Å": 1.41, "other_bonds_since_the_reactants": "Ru88–H253 formed"}, {"state": "the leaving gas", "is": "a molecule of SiC₄H₁₂O₃", "lengths_Å": {"H254–O173": 0.96}, "bonded_neighbours_Å": {"O172": "H157 0.96, Si158 1.64", "O173": "H254 0.96, Si158 1.64", "O175": "H176 0.96, Si158 1.64", "H254": "O173 0.96"}, "bader_charges_e": {"O172": -1.44, "O173": -1.43, "O175": -1.43, "H254": 0.6}, "homo_lumo_gap_eV": {"r²SCAN+rVV10": 6.61}}], "vibrations_at_its_top": {"method": "r²SCAN+rVV10, harmonic, with imaginary wavenumbers written as negative", "moving_atoms": "C4H16O6Si", "zero_point_energy_less_the_reactants_eV": 0.07, "wavenumbers_per_cm": [3502, 3310, 3188, 3116, 3093, 3078, 3031, 3027, 3021, 3013, 2986, 2984, 2508, 1751, 1506, 1496, 1486, 1483, 1474, 1433, 1395, 1371, 1338, 1332, 1318, 1305, 1300, 1227, 1219, 1214, 1207, 1189, 1101, 1073, 1072, 1061, 1047, 1029, 1005, 974, 935, 910, 891, 882, 841, 822, 784, 765, 748, 720, 702, 688, 663, 642, 624, 567, 467, 441, 430, 404, 388, 368, 352, 346, 334, 332, 308, 289, 284, 275, 238, 229, 228, 211, 193, 166, 138, 121, 105, 68, -1093]}, "positions_Å": {"the saddle": "Ru78 6.73 0.79 12.29; Ru79 4.05 0.78 12.29; Ru83 5.38 3.14 12.27; Ru84 2.71 3.12 12.30; H157 5.86 4.25 14.53; Si158 5.34 1.78 15.10; C159 3.86 0.08 20.09; C160 4.45 1.19 19.23; C161 4.77 0.75 17.80; C162 5.29 1.91 16.95; H163 3.52 0.47 21.05; H164 3.01 -0.37 19.58; H165 4.58 -0.71 20.28; H166 5.36 1.59 19.70; H167 3.75 2.03 19.18; H168 5.50 -0.07 17.81; H169 3.86 0.34 17.35; H170 4.63 2.77 17.13; H171 6.28 2.23 17.31; O172 5.33 3.27 14.44; O173 3.97 1.12 14.48; O175 6.65 0.94 14.54; H176 7.52 1.34 14.73; H253 2.73 3.01 14.00; H254 3.33 2.11 14.07", "the surface after the step": "Ru78 6.71 0.81 12.26; Ru79 4.07 0.80 12.27; Ru83 5.38 3.09 12.30; Ru84 2.74 3.10 12.31; Ru88 4.05 5.42 12.27; H253 3.94 3.91 13.45"}, "notes_on_the_results": {"doubts": ["By the path's end, O156–H157 formed, and H157–O172 parted too. The energies include that."]}}], "notes_on_the_results": {"doubts": ["The layer is crowded, in that its weakest molecule gains 0.4 eV less than a lone one in r²SCAN+rVV10. Any one molecule's loss can relieve that, so a fast loss may only thin the layer."]}, "run_times": ["r²SCAN+rVV10 relaxation, with the learned potential PET-MAD choosing the steps, 10 runs (234 to 254 atoms): 303 to 1,713 s each on 16 vCPUs (AMD EPYC, Intel Xeon).", "a run of the DFT code that needed more memory, 17 runs (234 to 254 atoms): 1,010 to 4,887 s each on 16 vCPUs (AMD EPYC, Intel Xeon).", "r²SCAN+rVV10 single point, with a search for lower electronic states, 16 runs (234 to 254 atoms): 1,433 to 6,125 s each on 32 vCPUs (AMD EPYC, Intel Xeon).", "r²SCAN+rVV10 relaxation of a molecule in the DFT code, with the learned potential PET-MAD choosing the steps, 3 runs (2 to 20 atoms): 13 to 77 s each on 8 vCPUs (AMD EPYC, Intel Xeon).", "r²SCAN+rVV10 single point of a molecule in the DFT code, with a search for lower electronic states, 3 runs (2 to 20 atoms): 18 to 92 s each on 8 vCPUs (AMD EPYC, Intel Xeon).", "search for the step's paths with the learned potential PET-MAD and D3(BJ) (254 atoms): 11,080 s on 32 vCPUs (AMD EPYC).", "r²SCAN+rVV10 search for saddles and their ends in the DFT code, with the learned potential PET-MAD choosing the steps, 2 runs (254 atoms): 3,597 to 8,414 s each on 16 vCPUs (AMD EPYC, Intel Xeon).", "anneals by molecular dynamics, and relaxations with a learned potential, and not DFT, 2 runs (234 atoms): 63 to 71 s each on one shared H100.", "rev-vdW-DF2 single point of a molecule in the DFT code, with a search for lower electronic states, 3 runs (2 to 20 atoms): 10 to 197 s each on 8 vCPUs (AMD EPYC, Intel Xeon).", "optB88-vdW single point of a molecule in the DFT code, with a search for lower electronic states, 3 runs (2 to 20 atoms): 10 to 199 s each on 8 vCPUs (AMD EPYC, Intel Xeon).", "RPBE single point of a molecule in the DFT code, with a search for lower electronic states, 3 runs (2 to 20 atoms): 6 to 145 s each on 8 vCPUs (AMD EPYC, Intel Xeon).", "rev-vdW-DF2 single point, with a search for lower electronic states, 2 runs (252 atoms): 1,290 to 1,709 s each on 16 vCPUs (AMD EPYC, Intel Xeon).", "optB88-vdW single point, with a search for lower electronic states (252 atoms): 940 s on 32 vCPUs (Intel Xeon).", "RPBE single point, with a search for lower electronic states, 2 runs (252 atoms): 1,759 to 3,647 s each on 16 vCPUs (AMD EPYC, Intel Xeon).", "rev-vdW-DF2 single points on 4 structures in the DFT code, with a search for lower electronic states, 2 runs (254 atoms): 5,797 to 7,141 s each on 16 vCPUs (AMD EPYC, Intel Xeon).", "optB88-vdW single points on 4 structures in the DFT code, with a search for lower electronic states, 2 runs (254 atoms): 5,625 to 6,846 s each on 16 vCPUs (AMD EPYC, Intel Xeon).", "RPBE single points on 4 structures in the DFT code, with a search for lower electronic states, 2 runs (254 atoms): 5,838 to 14,068 s each on 16 vCPUs (AMD EPYC, Intel Xeon).", "optB88-vdW single point, with a search for lower electronic states (252 atoms): 1,712 s on 16 vCPUs (Intel Xeon).", "r²SCAN+rVV10 force constants by finite differences in the DFT code, 13 runs (234 to 254 atoms): 635 to 8,728 s each on 16 vCPUs (AMD EPYC, Intel Xeon).", "r²SCAN+rVV10 force constants by finite differences in the DFT code, 2 runs (2 to 20 atoms): 25 to 937 s each on 8 vCPUs (AMD EPYC)."]}